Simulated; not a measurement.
{"material": "CoBi₃", "family": "compounds of solder joints and wire bonds", "design": {"compound": "CoBi3", "pad": "Co", "solder": "Bi"}, "method": "r²SCAN with PAW at 550 eV and 0.25 eV of Methfessel–Paxton smearing, on a k-mesh that stands for a block about 54 Å wide (80 Å for cells of up to eight atoms). The cell and atoms are relaxed within their starting symmetry, from a measured structure or a listed one that a learned potential may have relaxed. The elements and rivals were relaxed beforehand in the same way. Where a crystal has no moments and its bands overlap by under 0.4 eV, its gap is given too, in r²SCAN and HSE06, without spin–orbit coupling.", "check_against_measurements": {"summary": "For plain compounds the change of volume passed its check against diffraction, where differences between two missed by 1.6 percentage points (root mean square, 106 crystals), or 2.1 for those of Fe and Co (19). Differences in the heat missed calorimetry's by 11 kJ for each mole of atoms on 44 crystals, and by 9 on 8 of Fe and Co. Young's modulus was compared with measurements on 15, one of them calculated in another structure, while Fe₃Al, tried later, gave no value. The energy above rivals is unchecked.", "properties": {"change of volume": {"bar": "met", "least_change_taken_as_resolved": "2.2 percentage points"}, "heat of reaction": {"bar": "missed, with an error in a change of 11 kJ for each mole of atoms, against a bar of 8 and 27 for predicting no change", "least_change_taken_as_resolved": "11.1 kJ/mol of atoms"}, "Young's modulus": {"bar": "missed, with an error in a ratio of a factor of 1.33, against a bar of 1.22 and 1.58 for predicting no change", "least_change_taken_as_resolved": "34%"}}}, "no_result": "In r²SCAN at 0 K this ordered structure is unstable against a strain, so it has no modulus. The real compound may still be stable.", "run_times": ["r²SCAN relaxation of the cell, 2 runs (16 atoms): 796 to 3,134 s each on 16 vCPUs (AMD EPYC, Intel Xeon).", "r²SCAN relaxation in a strained cell, 9 runs (16 atoms): 107 to 562 s each on 16 vCPUs (AMD EPYC, Intel Xeon)."]}